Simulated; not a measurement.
{"formula": "La3Au2Al4", "space_group": "C2/m", "property": "plasma frequency and Fermi velocity", "method": {"name": "r²SCAN", "program": "The DFT code and BoltzTraP2 26.3.1", "known_error": "In our tests on 28 metals, its plasma frequencies missed the measured ones by 13% in the median and were mostly too high, most of all in the magnets Fe and FeSn, at 1.7 and 2.6 times the measured."}, "notes": ["BoltzTraP2 interpolated the bands from 845 irreducible k-points. The sums over the Fermi surface are at 300 K, without spin–orbit coupling. The plasma frequency is Drude's, unscreened. All electrons are taken to have one mean free path λ, which isn't calculated. Correlations that make electrons heavier are left out."], "caution": "The crystal's structure or ground state is in some doubt; see the notes after the results.", "values": {"plasma_frequency_eV": 2.99, "rms_fermi_velocity_1e5_m_per_s": 3.38, "resistivity_times_mean_free_path_1e-16_ohm_m2": 20.3, "lowest_plasma_frequency_eV": 2.02, "highest_plasma_frequency_eV": 3.87, "resistivity_times_mean_free_path_along_best_axis_1e-16_ohm_m2": 12.7, "resistivity_times_mean_free_path_along_worst_axis_1e-16_ohm_m2": 39.5}, "structure": {"cell": {"a": 11.84, "b": 4.41, "c": 9.068, "beta": 111.72}, "sites": [["La", "2a", 0, 0, 0], ["La", "4i", 0.3964, 0, 0.3224], ["Au", "4i", 0.3354, 0, 0.7005], ["Al", "4i", 0.1447, 0, 0.4276], ["Al", "4i", 0.2693, 0, 0.935]], "relaxed_in": "r²SCAN", "starting_structure": "a calculated one from the Alexandria database"}, "ground_state": {"method": "r²SCAN", "program": "dft", "energy_above_hull_meV_per_atom": 62, "magnetic_order": "none"}, "notes_on_the_results": {"notes": ["The plasma frequency is 3.87 eV along b, 2.77 at 5° from a and 2.02 at 5° from the normal to the ab plane, with a root mean square of 2.99. On their own k-mesh, these sums have 0.73 states per eV and atom at the Fermi level.", "The resistivity times λ is 12.7 × 10⁻¹⁶ Ω m² along b, 23.0 along a and 39.5 normal to the ab plane, with a harmonic mean of 20.3.", "The remaining notes are on the crystal's structure and ground state.", "The crystal's relaxation moved far from the starting structure.", "Started from a learned potential's guess instead, DFT relaxes the crystal into another form, with space group C2/m and 24.13 Å³ per atom, which is 35 meV per atom lower, and which the energy above the hull doesn't count."]}, "run_times": {"this_property": ["r²SCAN single point with band energies, 5 runs (9 atoms, 240 k-points): from 11 s (bands at 109 k-points) to 26 s (bands at 320 k-points) on 16 vCPUs (AMD EPYC), summing to 87 s.", "BoltzTraP2, band interpolation and Boltzmann transport, 3 runs (9 atoms, 6 bands): from 3 s (109 irreducible k-points) to 5 s (845 irreducible k-points) on 4 vCPUs (AMD EPYC), summing to 11 s.", "Together these used 24 vCPU-minutes."]}}